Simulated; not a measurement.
{"formula": "Cu3RuF8", "space_group": "C2", "property": "band gap", "method": {"name": "HSE06, without phonons or spin–orbit coupling", "program": "dft", "known_error": "In our tests on 44 magnetic insulators of 3d metals, HSE06 missed the measured gap, mostly an edge of absorption, by 0.7 eV on average, and was usually too wide."}, "notes": ["The least direct gap is taken within one spin.", "HSE06's band edges were sought on its k-mesh, at points where the ground state's bands lie at or near their edges, and where its own levels pointed to a narrower gap. So a place that symmetry doesn't fix is usually taken from those bands, and is only rough.", "An atomic sphere holds only a third to three quarters of a 4d or 5d ion's spin.", "Coordinates of k are in the reciprocal axes of the conventional cell.", "The remaining notes are on the crystal's structure and ground state.", "Without a U, r²SCAN can turn an insulating oxide or halide with moments into a metal.", "r²SCAN can give a metal moments that are too large, or that the real one lacks, and can choose the wrong order."], "caution": "The crystal's structure or ground state is in some doubt; see the notes after the results.", "values": {"band_gap_eV": 0.06, "gap_type": "indirect, but nearly direct", "valence_top_at": "near k = (0.51, 0.01, −0.02)", "conduction_bottom_at": "near k = (0.4, 0, 0.33)", "least_direct_gap_eV": 0.09, "least_direct_gap_at": "near k = (0.51, 0.01, −0.02)", "sizes_of_the_largest_moments_within_atomic_spheres_μB": {"Cu": 0.81, "Ru": 0.65}}, "structure": {"cell": {"a": 5.305, "b": 9.711, "c": 6.181, "beta": 93.84}, "sites": [["Cu", "2a", 0, 0, 0], ["Cu", "4c", 0.2375, 0.253, 0.763], ["Ru", "2b", 0, 0.991, 0.5], ["F", "2a", 0, 0.1986, 0], ["F", "2a", 0, 0.7979, 0], ["F", "2b", 0, 0.1967, 0.5], ["F", "2b", 0, 0.7875, 0.5], ["F", "4c", 0.228, 0.4766, 0.6983], ["F", "4c", 0.2301, 0.0025, 0.7729]], "relaxed_in": "r²SCAN", "starting_structure": "a calculated one from the Alexandria database"}, "ground_state": {"method": "r²SCAN", "program": "dft", "energy_above_hull_meV_per_atom": 133, "band_gap_eV": 0.0, "magnetic_order": "ferromagnetic", "kind_of_order_is_decided_in_this_method": false}, "notes_on_the_results": {"notes": ["Both edges belong to the minority spin.", "The remaining notes are on the crystal's structure and ground state.", "The crystal's relaxation began in space group C222 with 12 atoms in the primitive cell, and didn't keep that symmetry.", "The magnetic order is undecided, since the lowest states are too close to rank with confidence.", "The ground state leaves out spin–orbit coupling, which is strong on Ru, and can change or remove the moments, and with them the order and any gap."]}, "run_times": {"this_property": ["HSE06 single point with band energies, 7 runs (12 atoms, 90 k-points, spin-polarised): from 80 s (bands at 12 k-points) to 2.0 min (bands at 15 k-points) on 16 vCPUs (AMD EPYC), summing to 12 min.", "PBEsol+U single point, 2 runs (12 atoms, 3×3×3 k-mesh, spin-polarised): 10 to 12 s each on 4 vCPUs (AMD EPYC).", "PBEsol+U search for the lowest filling of the orbitals (12 atoms, 3×3×3 k-mesh, spin-polarised, light settings): 92 s on 4 vCPUs (AMD EPYC).", "Together these used 3.2 vCPU-hours."]}}